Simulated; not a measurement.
{"formula": "In2Pa2S5", "space_group": "Cmce", "property": "electric field gradients and quadrupole couplings", "method": {"name": "r²SCAN+rVV10", "program": "dft", "known_error": "In our tests on 74 crystals, none a known magnet or with a U, 83 quadrupole couplings lay typically 10% from the measured ones, but small ones can be far off, and in four salts with nearly degenerate d orbitals Fe's Mössbauer splittings were mostly 1.6 to 3 times too large."}, "notes": ["The gradients are for atoms at rest. Vzz is the tensor's principal value of largest size. A coupling is the size of eQVzz/h, for the isotope's tabulated quadrupole moment Q (Stone, IAEA, INDC(NDS)-0833, 2021). A site's number counts its element's sites in the structure's order.", "Spin–orbit coupling is left out, which can move the gradients at and beside In and Pa. In our tests it moved some heavy elements' by next to nothing, and Bi's in Bi₂Se₃ by over half.", "The gradients are those of the magnetic state, whose order, uneven filling of the orbitals or slight distortion can give a site a gradient or an asymmetry that the structure's symmetry forbids. Where it makes a site's atoms differ, the largest is given. An NQR line leaves out the hyperfine field of that order, which would split it.", "The remaining notes are on the crystal's structure and ground state.", "Few compounds of Pa have been made, so a missing competing phase is likelier than usual.", "A partly filled 5f shell has several states in r²SCAN, and a calculation can end in one that is up to 0.1 eV per atom above the lowest, with another gap and another ranking of the magnetic orders.", "r²SCAN puts the filled 5f levels of protactinium too high and the empty ones too low, which can close a gap, and then makes its magnetic order unreliable.", "r²SCAN+rVV10 can give a metal moments that are too large, or that the real one lacks, and can choose the wrong order."], "caution": "Some of these results are doubtful; see the notes after them.", "values": {"sites": {"In": {"Vzz_1e21_V_per_m2": -2.73, "asymmetry": 0.7, "Vzz_axis": "along a (towards a neighbouring S)", "isotope": "115In", "quadrupole_coupling_size_MHz": 51.0, "highest_NQR_line_MHz": 8.14}, "Pa": {"Vzz_1e21_V_per_m2": null}, "S1": {"Vzz_1e21_V_per_m2": -1.25, "asymmetry": 0.02, "isotope": "33S", "quadrupole_coupling_size_MHz": 2.1, "highest_NQR_line_MHz": 1.05}, "S2": {"Vzz_1e21_V_per_m2": -3.43, "asymmetry": 0.63, "isotope": "33S", "quadrupole_coupling_size_MHz": 5.76, "highest_NQR_line_MHz": 3.06}}}, "structure": {"cell": {"a": 15.43, "b": 7.557, "c": 7.543}, "sites": [["In", "8d", 0.203, 0, 0], ["Pa", "8f", 0, 0.1588, 0.3414], ["S", "4a", 0, 0, 0], ["S", "16g", 0.113, 0.148, 0.6477]], "relaxed_in": "r²SCAN+rVV10", "starting_structure": "a calculated one from the Alexandria database"}, "ground_state": {"method": "r²SCAN+rVV10", "program": "dft", "energy_above_hull_meV_per_atom": 102, "magnetic_order": "ferromagnetic", "kind_of_order_is_decided_in_this_method": false}, "notes_on_the_results": {"notes": ["In 10²¹ V/m², Vzz comes out as −23.8 (asymmetry 0.02) at Pa. That isn't given as a value, since the f shell may be partly filled, and this calculation can't be relied on for which of its orbitals are filled.", "By Löwdin's projections, In's p orbital along the axis of Vzz holds 0.34 electrons, and the two across it 0.30 each on average. These counts move charge from anions to cations, so they compare only between sites with like neighbours, and to about 0.03 electron. In our tests an imbalance of under 0.2 electron followed the gradient poorly.", "At S1 and S2, a coarser mesh of k-points may change the gradient by up to a quarter, or by 0.04 × 10²¹ V/m² where it is small.", "The remaining notes are on the crystal's structure and ground state.", "The ground state's moments on protactinium are the spins alone, without the orbital moments that spin–orbit coupling brings. The real moments on protactinium, and their order, may be quite different, or they may vanish.", "The magnetic order is undecided, since the lowest states are too close to rank with confidence.", "Spin–orbit coupling takes the ground state's density of states at the Fermi level from 0.20 to 0.44 per eV per atom."]}, "run_times": {"this_property": ["r²SCAN+rVV10 single point with electric field gradients, 2 runs (18 atoms, spin-polarised): 2.1 min (200 k-points) and 3.5 min (432 k-points) on 16 vCPUs (Intel Xeon).", "r²SCAN+rVV10 single point (18 atoms, 256 k-points, spin-polarised): 4.2 min on 16 vCPUs (Intel Xeon).", "Together these used 2.6 vCPU-hours."]}}